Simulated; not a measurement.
{"formula": "MgHgSe2", "space_group": "P-4m2", "property": "point defect", "of": {"defect": "interstitial Hg"}, "method": {"name": "HSE06 supercell at one k-point, with the atoms held where r²SCAN+rVV10 left them after a search in PBEsol, and corrected for its size", "program": "VASP 6.6.1, with our DFT code for the band gap and the permittivities, and pydefect 0.10.1 for the correction"}, "notes": ["Charges from +2 to 0 were calculated, in a supercell of 48 atoms whose images lie 11.3 Å apart. There, at one mean-value k-point, away from Γ, VASP relaxed six defect structures with PBEsol, and then, with r²SCAN+rVV10, the best at each charge that the defect held. A relaxation stops, often at its first step in the second functional, once it is predicted to gain under 4 meV more in the first or 8 meV in the second, and that gain is counted. One that runs out of steps may have up to 50 meV left. The size correction (after Kumagai and Oba) uses a static permittivity of 10.6 to 14.7 by axis.", "Only its likeliest places were calculated, so a lower one may have been missed. Only the nearest neighbours are listed, so longer bonds may be left out.", "A shallow level's depth isn't the hybrid's own, since the model takes its mass and permittivity from the study in r²SCAN.", "The remaining notes are on the crystal's structure and ground state.", "Without spin–orbit coupling, a narrow gap in r²SCAN+rVV10 of a compound of Sb, Te, Hg or Tl can be too wide as well as too narrow."], "caution": "Some of these results are doubtful; see the notes after them.", "structure": {"cell": {"a": 4.298, "c": 5.941}, "sites": [["Mg", "1a", 0, 0, 0], ["Hg", "1c", 0.5, 0.5, 0.5], ["Se", "2g", 0, 0.5, 0.2355]], "relaxed_in": "r²SCAN+rVV10", "starting_structure": "a guess, made by putting other elements into a structure that a learned potential had relaxed, and scaling its cell"}, "values": {"host_band_gap_eV": 1.51, "stable_charges": [2, 1, 0], "further_charges_may_be_stable": true, "transition_levels": [{"charges": "+2/+1", "above_valence_band_eV": 1.47, "below_conduction_band_eV": 0.04, "kind": "shallow donor"}, {"charges": "+1/0", "above_valence_band_eV": 1.5, "below_conduction_band_eV": 0.01, "kind": "shallow donor"}]}, "ground_state": {"method": "r²SCAN+rVV10", "program": "our DFT code", "energy_above_hull_meV_per_atom": 37, "magnetic_order": "none"}, "notes_on_the_results": {"notes": ["VASP then ran HSE06 on three of the defect's structures and on the perfect cell, with the atoms held. Those are the states that were stable in r²SCAN or might become so, and the hybrid hasn't tested any other charge. The valence-band top is the perfect cell's highest level, moved by r²SCAN's step from its k-point to the true top, and the gap of 1.5 eV is HSE06's by our DFT code. These values leave out spin–orbit coupling, which narrows the ground state's gap by 0.10 eV.", "As the Fermi level rises through the gap, the defect's charge goes from +2 to +1, then 0. (+2/+1) is shallow: no deeper state of its electron was found, and a hydrogen-like model with a calculated band mass of 0.13 free-electron masses binds it by roughly 0.041 eV. (+1/0) is shallow: no deeper state of its electron was found, and a hydrogen-like model with a calculated band mass of 0.13 free-electron masses binds it by roughly 0.01 eV. No negative state was found to be stable in the gap.", "Counting from the valence-band top, the study from r²SCAN+rVV10's energies, in the same gap, has (+2/+1) shallow, about 0.041 eV from the conduction-band bottom by a hydrogen-like model; (+1/0) at 1.48 eV.", "At a charge of +2, it has 4 Se at 2.69 Å, 4 Mg at 3.10 Å and 2 Hg at 3.19 to 3.23 Å.", "No run was made at a negative charge, since the search stops where PBEsol shows no level of the defect's own for more electrons, so such a state isn't ruled out.", "Another form of this crystal is 2 meV per atom lower, so this one may be unstable to a distortion that this supercell can't hold."], "on_the_method": {"known_error": "This sort of defect wasn't checked systematically, but donors' levels deeper than 0.1 eV were 0.3 eV from measured ones on average, and anion vacancies' 0.5 eV."}}, "run_times": {"this_property": ["Our DFT code, r²SCAN single point, 2 runs (4 atoms): 6 s (96 k-points) and 11 s (360 k-points) on 4 vCPUs (AMD EPYC).", "Our DFT code, r²SCAN single point with band energies, 2 runs (4 atoms, 96 k-points): 6 s (bands at 3 k-points) and 12 s (bands at 78 k-points) on 4 vCPUs (AMD EPYC).", "Our DFT code, HSE06 single point with band energies (4 atoms, 245 k-points, bands at 3 k-points): 43 s on 16 vCPUs (AMD EPYC).", "Our DFT code, r²SCAN single point with band energies (4 atoms, 245 k-points, bands at 4 k-points): 6 s on 4 vCPUs (AMD EPYC).", "Our DFT code, r²SCAN DFPT Γ-point phonons, permittivity and Born charges with their ground state (4 atoms, 192 k-points, 800-point k-mesh for the density and further k-points of its own for the field's response): 79 s on 4 vCPUs (AMD EPYC).", "Our DFT code, r²SCAN DFPT Γ-point phonons with their ground state (4 atoms, 768 k-points): 23 s on 16 vCPUs (AMD EPYC).", "pydefect, finite-size charge corrections, 9 runs: 2 to 3 s each on 4 vCPUs (AMD EPYC), summing to 20 s.", "Its runs, timed or not, include those on the perfect crystal, and the semilocal search for the defect's structures."]}}